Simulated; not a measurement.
{"step": "Zr(CH3O)* + H* → Zr* + CH3OH*", "face": "ZrSi₂(021)", "about": "Part of a network of reactions for the thermal atomic layer deposition of ZrSi2 on itself. The slab was cut from the crystal at rev-vdW-DF2's lattice (a = 3.698, b = 14.789, c = 3.674 Å), and is 8.9 Å thick, with its lowest 56% of atoms held and Si outermost. In rev-vdW-DF2 it had the lowest surface energy, by only 2.8%, of 36 endings of 9 low-index faces that aren't polar, each in its smallest cell, at chemical potentials midway between those of the film's equilibria with its two neighbouring solids. In rev-vdW-DF2's tests of this slab with Cl, CO and an adatom, a finer k-mesh than the energies' moved an energy of adsorption by up to 0.02 eV (1.3%), a wider cell (where the site was the same) by 0.03 eV (2.3%), and more held layers by 0.10 eV (7.1%), where the percentages are of those energies' mean size. By rev-vdW-DF2's static energies this ending would take up more Si even at the film's Si-poor limit, so a lone fragment here binds to a face that would probably be partly covered.", "method": "Plane-wave PAW DFT in our DFT code. rev-vdW-DF2 made the structures and vibrations, from starts that learned potentials proposed, and r²SCAN+rVV10, optB88-vdW and RPBE are single points on those structures. optB88-vdW is close kin to rev-vdW-DF2, so their agreement shows little, and RPBE has no dispersion, so it binds large fragments too weakly. A star marks what is adsorbed. Each fragment is alone in its cell on a clean face, where a film that grows is crowded and rough. Energies are electronic, with no zero-point energy unless they say so. The slab is Zr18Si36, with its lowest 30 atoms held, in a cell of 0.92 nm² by 27.5 Å, with a dipole correction. Its k-mesh is 2×2 shifted for structures and 3×3 for energies, which are extrapolated from a Gaussian smearing of 0.2 eV. Each energy had a search for lower electronic states. rev-vdW-DF2's also tested for a magnet, and the other methods have spin only where it found one. Wavenumbers are with the slab held still, so by the reduced mass the stretch of a bond to one of its atoms is too low, by up to about half where that atom is much the lighter. Reactants and products are each at their lowest found, and apart, from runs that aren't among those timed here. Atoms count as bonded within 1.22 times the sum of their covalent radii plus 0.1 Å, and hollows of different stacking aren't told apart.", "search": "The learned potential PET-MAD began 36 scans and 80 guesses with the bonds half made, and refined the lowest. DFT tried 1 of the lowest paths, and a lower one may exist. Moves between sites and conformers are taken to be faster than the step. One calculator jumped between all these structures, which is the likely cause of any warning on its trajectory's energy.", "known_errors": ["Against 15 barriers of small molecules on Ru, Rh, Ir and NiAl, derived from measurements (three are those of functionals that match molecular beams, one of them RPBE), the mean absolute error was 0.41 eV (46% of the mean size) in rev-vdW-DF2, 0.50 (55%) in r²SCAN+rVV10, 0.35 (39%) in optB88-vdW and 0.16 (18%) in RPBE. On average rev-vdW-DF2 put the 7 from the gas 0.56 eV (77%) too low, the 5 splittings on the surface 0.29 eV (31%) too low and the 3 recombinations 0.28 eV (22%) too high. In rev-vdW-DF2, 29 differences between them of over 0.2 eV (0.87 on average) were 58% off, and 86% had the right sign. So rev-vdW-DF2 missed our pass mark (0.2 eV and 25%, with differences under 50% off and 85% right in sign). RPBE met it. Trends between faces are barely tested. No measured case had a halogen, a precursor or a large ligand, or was on Mo or a silicide.", "In all 26 whole reactions that were checked against tabulated enthalpies (of metal halides, carbonyls and RuO₄), all four methods put the way from the gaseous precursor to the film too far uphill, by a mean 1.6 to 1.9 eV a molecule (47% to 57% of the mean size). Their spread doesn't show this error, and how it's shared among the steps is unknown.", "A random 162 steps were searched again on PET-MAD alone, about three times as hard and from another seed. In rev-vdW-DF2 its top was over 0.1 eV lower (about 14% of a typical barrier) in 24, and that much higher in 11. Only 10 of the lower ones were converged saddles that lead to the products, and those were at most 0.5 eV lower.", "As a test of the program alone, VASP made r²SCAN+rVV10 single points on the same structures for 1099 steps of smaller fragments without spin. Its barriers differed from our DFT code's by a mean 0.004 eV (0.6% of their mean size), and by at most 0.03."], "outcome": "On the lowest proposed path DFT couldn't converge this step's saddle, so the barrier is only an estimate, which may be too high or too low. The top is no stationary point: DFT relaxed it with its reacting coordinates held where PET-MAD's path was highest, and with springs on any other bond within the adsorbate that was about to part. Its distances from the slab were held too, as a first relaxation slid away from that point or was otherwise unsound. ", "reaction_energy_eV": {"rev-vdW-DF2": 1.92, "r²SCAN+rVV10": 2.03, "optB88-vdW": 1.97, "RPBE": 2.08, "range": "0.16 eV, 8% of their mean size (0.11 eV without RPBE)", "signs": "agree"}, "in_rev-vdW-DF2": {"apart": {"Zr(CH3O)*": "Zr to 4 Si and 2 Zr", "H*": "H to 1 Si and 1 Zr", "Zr*": "Zr to 4 Si and 3 Zr", "CH3OH*": "O to 1 Zr"}, "at_the_top": {"bonds_to_the_slab_Å": {"Zr1–Si(s)": [2.58, 2.59, 2.7, 3.06], "Zr1–Zr(s)": [3.01, 3.01, 3.77]}, "own_bonds_Å": {"C2–H3": 1.1, "C2–H4": 1.1, "C2–H5": 1.1, "C2–O6": 1.43, "O6–H7": 0.95}, "bader_charge_e": 0.98, "bader_charges_e": {"Zr1": 1.05, "C2": 0.49, "H3": -0.01, "H4": -0.01, "H5": 0.02, "O6": -1.09, "H7": 0.53}, "work_function_eV": {"clean": 4.95, "with_it": 4.54}, "d_band_centre_of_the_bonded_atoms_when_clean_eV": 1.3, "largest_move_of_a_slab_atom_Å": 0.21, "wavenumbers_cm-1": "515i 94i 30i 44 74 90 128 151 168 178 942 1025 1134 1278 1423 1439 1453 2888 2941 3016 3894", "structure_Å": "Zr1 0.00 0.00 0.63; C2 -3.12 -2.86 3.01; H3 -2.53 -3.31 2.18; H4 -4.16 -3.22 2.93; H5 -2.69 -3.21 3.96; O6 -3.04 -1.44 3.01; H7 -3.44 -1.12 2.21; Si(s) 0.42 -0.28 -2.03; Zr(s) 2.71 -1.82 -1.25; Zr(s) -0.09 2.41 -1.17; Zr(s) -2.26 -0.83 -1.17; Si(s) 0.02 -2.40 -0.34; Si(s) 2.23 0.89 -0.34; Si(s) -2.49 1.68 0.07"}}, "run_times": ["a search for a fragment's poses with the learned potential PET-MAD (60 atoms): 310 s on 16 vCPUs (Intel Xeon).", "a search for a step's saddles with the learned potential PET-MAD (61 atoms): 1,654 s on 16 vCPUs (Intel Xeon).", "rev-vdW-DF2 search for a saddle and its ends in our DFT code, with the learned potential PET-MAD choosing the steps (61 atoms): 592 s on 16 vCPUs (Intel Xeon).", "rev-vdW-DF2 relaxation of a slab in our DFT code (54 atoms): 18 s on 16 vCPUs (AMD EPYC).", "rev-vdW-DF2 single point on a slab in our DFT code, with a search for lower electronic states, 3 runs (54 to 61 atoms): 10 to 330 s each on 16 vCPUs (AMD EPYC, Intel Xeon).", "r²SCAN+rVV10 single point on a slab in our DFT code, with a search for lower electronic states, 2 runs (54 to 61 atoms): 102 to 227 s each on 16 vCPUs (Intel Xeon).", "optB88-vdW single point on a slab in our DFT code, with a search for lower electronic states, 2 runs (54 to 61 atoms): 35 to 75 s each on 16 vCPUs (Intel Xeon).", "RPBE single point on a slab in our DFT code, with a search for lower electronic states, 2 runs (54 to 61 atoms): 42 to 62 s each on 16 vCPUs (Intel Xeon).", "rev-vdW-DF2 relaxation of a held top in our DFT code, with the learned potential PET-MAD choosing the steps (61 atoms): 31 s on 16 vCPUs (AMD EPYC).", "rev-vdW-DF2 force constants of an adsorbate by finite differences in our DFT code, 2 runs (61 atoms): 166 to 331 s each on 16 vCPUs (AMD EPYC, Intel Xeon)."]}